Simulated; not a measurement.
{"formula": "Ag8Ga6Sn", "space_group": "R-3", "property": "relaxed structure and formation energy", "method": {"name": "r²SCAN", "program": "dft", "known_error": "On alloys and other crystals with few anions or none in our tests, it missed measured formation enthalpies by 0.05 eV per atom and volumes by 1.5% on average. Its competing phases and elements may have used any of our builds. Put on one zero, their energies agreed within 0.13 meV per atom in nine of ten, but about one magnetic run in fifty ended in another state."}, "notes": ["The values with spin–orbit coupling rest on a further run, with no atom moved. All the others leave it out.", "The hull is built from a list of measured and predicted phases of these elements, in the same method. Most of those were relaxed by a learned potential and then loosely by DFT, which in a few left the potential's cell as it was.", "In our tests the cohesive energies of 22 transition metals missed by 0.4 eV per atom on average, and a compound carries its elements' errors in proportion.", "The states at the Fermi level are averaged over about 0.1 eV.", "A label such as Ag1 counts that element's sites, in the structure's order.", "The formation energy is relative to fcc Ag, α-Ga and grey Sn.", "Our list of phases has no other structure of this formula, so none was compared.", "r²SCAN puts grey tin, the reference for Sn, about 0.1 eV per atom too far below white tin, the metal (against the real difference in Mehl et al., arXiv:2010.07168). So a metal's formation energy can be about 0.1 eV too high for each Sn atom, as our fit to measured intermetallics also finds, with a wide scatter. That changes its energy above the hull only where elemental Sn is a competing phase."], "structure": {"cell": {"a": 8.182, "c": 14.534}, "sites": [["Ag", "6c", 0, 0, 0.2062], ["Ag", "18f", 0.0117, 0.3244, 0.1291], ["Ga", "18f", -0.0007, 0.1964, 0.6326], ["Sn", "3a", 0, 0, 0]], "relaxed_in": "r²SCAN", "before_relaxation": {"source": "a calculated one from the Alexandria database", "space_group": "R-3", "cell": {"a": 8.165, "c": 15.068}, "sites": [["Ag", "6c", 0, 0, 0.2142], ["Ag", "18f", 0.0107, 0.3193, 0.1284], ["Ga", "18f", 0.0001, 0.2058, 0.6303], ["Sn", "3a", 0, 0, 0]]}}, "values": {"formation_energy_eV_per_atom": 0.094, "energy_above_hull_meV_per_atom": 104, "cohesive_energy_eV_per_atom": 2.79, "band_gap_eV": 0.0, "states_at_fermi_level_per_eV_per_atom": 0.34, "unenhanced_sommerfeld_coefficient_mJ_per_K2_per_mol_of_atoms": 0.8, "density_g_per_cm3": 8.28, "volume_Å3_per_atom": 18.72, "magnetic_order": "none", "formation_energy_with_spin_orbit_eV_per_atom": 0.094, "band_gap_with_spin_orbit_eV": 0.0, "states_at_fermi_level_with_spin_orbit_per_eV_per_atom": 0.34, "dimensions_of_bonding": 3, "is_polar": false, "nearest_neighbours_Å": {"Ag–Ga": 2.67, "Ag–Ag": 2.84, "Ag–Sn": 3.0}, "neighbours": {"Ag1": "6 Ag (3 at 2.84 and 3 at 2.86 Å), 3 Ga at 2.84 Å and 1 Sn at 3.00 Å", "Ag2": "4 Ga at 2.67 to 2.81 Å, 5 Ag at 2.84 to 2.97 Å and 1 Sn at 3.21 Å", "Ga": "5 Ag at 2.67 to 2.84 Å, 3 Ga (1 at 2.70 and 2 at 2.79 Å) and 1 Sn at 3.46 Å", "Sn": "8 Ag (2 at 3.00 and 6 at 3.21 Å) and 6 Ga at 3.46 Å"}, "lowest_mixture_of_other_formulas": [{"formula": "Ag3Ga", "space_group": "R3", "share_of_atoms": 0.711, "formation_energy_eV_per_atom": -0.014, "structure_is_by_analogy": true}, {"formula": "Ga", "share_of_atoms": 0.222}, {"formula": "Sn", "share_of_atoms": 0.067}], "energy_above_that_mixture_meV_per_atom": 104}, "notes_on_the_results": {"notes": ["DFT reaches this structure both by itself and after a learned potential has taken the relaxation's first steps. No distortion of lower symmetry was looked for, except any that an order of spins or orbitals brings, so the crystal may be unstable against one.", "No lower state came from starting with parallel spins."]}, "run_times": {"relaxation_and_ground_state": ["The learned potential PET-MAD, first guess at the structure, which DFT may not use (15 atoms): 9 s on 4 vCPUs (Intel Xeon).", "r²SCAN single point, 3 runs (15 atoms): from 27 s (162 k-points, light settings) to 33 s (50 k-points, spin-polarised) on 4 vCPUs (Intel Xeon), summing to 92 s.", "r²SCAN single point, 3 runs (15 atoms): from 6 s (162 k-points, spin-polarised, light settings) to 27 s (400 k-points) on 16 vCPUs, summing to 48 s.", "r²SCAN relaxation, 2 runs (15 atoms): 11 s (4×4×4 k-mesh, 5 steps) and 21 s (162 k-points, 6 steps) on 16 vCPUs (Intel Xeon).", "r²SCAN single point with band energies (15 atoms, 162 k-points, bands at 134 k-points): 29 s on 16 vCPUs (Intel Xeon).", "r²SCAN single point with density of states (15 atoms, 81 k-points, 648-point k-mesh for the density of states): 26 s on 16 vCPUs (Intel Xeon).", "r²SCAN+SOC single point with density of states (15 atoms, 81 k-points, 648-point k-mesh for the density of states): 73 s on 16 vCPUs (Intel Xeon).", "Together these used 62 vCPU-minutes."]}}